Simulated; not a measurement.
{"formula": "BaMgMnTe3", "space_group": "Cmcm", "property": "lattice thermal conductivity", "of": {"temperature_K": 600}, "method": {"name": "the phonons' Boltzmann equation with three-phonon, four-phonon and isotope scattering but none by spins, and wave-like tunnelling between branches, on forces from r²SCAN+rVV10", "program": "The DFT code, phono3py 4.13 and FourPhonon 1.3, with our own scripts for the force constants", "known_error": "In our tests near 300 K, some in PBEsol, crystals that were too anharmonic for this method or had imaginary modes came out at 0.3 to 4 times the measured value."}, "notes": ["Ba and Mg are ordered here on sites with like surroundings, over which a real sample may mix them at random. The conductivity is the ordered model's. Scattering by disorder is left out, so the disordered alloy's may be several times lower, above all where it mixes unlike masses.", "An element's sites are numbered in the order in which the structure lists them.", "Wavevectors q are in the reciprocal axes of the conventional cell.", "The values leave out spin–orbit coupling.", "The remaining notes are on the crystal's structure and ground state.", "Without a U, the gap in r²SCAN+rVV10 of a compound with moments on an open d shell can be several times too narrow.", "With spin–orbit coupling a gap in r²SCAN+rVV10 is usually too narrow, so it needn't be nearer the real one than the gap without.", "r²SCAN+rVV10 can choose the wrong magnetic order, or give one to a crystal that really has none."], "caution": "Some of these results are doubtful; see the notes after them.", "values": {"conductivity_W_per_m_K": null}, "structure": {"cell": {"a": 4.47, "b": 14.937, "c": 11.098}, "sites": [["Ba", "4c", 0, 0.2454, 0.25], ["Mg", "4a", 0, 0, 0], ["Mn", "4c", 0, 0.5301, 0.25], ["Te", "4c", 0, 0.9273, 0.25], ["Te", "8f", 0, 0.3665, 0.5525]], "relaxed_in": "r²SCAN+rVV10", "starting_structure": "a calculated one from the Open Quantum Materials Database"}, "ground_state": {"method": "r²SCAN+rVV10", "program": "dft", "energy_above_hull_meV_per_atom": 23, "magnetic_order": "antiferromagnetic"}, "notes_on_the_results": {"notes": ["The conductivity isn't settled, since in displacements as large as thermal motion's at 600 K the cubic forces are 31.0% of the harmonic ones, and we trust force constants of the lattice at rest only up to 30%. The fitted force constants give no imaginary phonon.", "Its phonons' widths are on average 11.3% of their frequencies, where we trust this perturbation theory only up to 8%. Without four-phonon scattering, whose calculated rates are unsure once they are so high, the mean width would be 7.4%. The solution itself came to 0.59 W/(m K), as a mean over directions. That and the figures below may be far off, and count as no values. In our tests, crystals that were too anharmonic mostly came out at 0.4 to 0.9 times their measured conductivities, but CuI at 4 times. The force constants were fitted to the forces in 58 randomly displaced supercells, with Born charges found by perturbation theory with PBEsol+U, on the crystal as relaxed in that, with a U of 3.9 eV on Mn.", "By direction, the solution came to 0.80 W/(m K) along a, 0.54 along b and 0.41 along c.", "The forces are those of the antiferromagnetic state that was calculated, at 0 K. Its spins then have less symmetry than the crystal, so the fit averages the force constants over their domains, and misses the harmonic forces by 0.8%. Heat that the spins carry is left out, and so is their scattering of phonons. That scattering would lower the lattice's part, above all where the spins are disordered. In our test at 300 K, MnF₂, MnO and MnTe, and NiO and Fe₂O₃ with a U, came out at 0.7 to 1.4 times their measured conductivities, but Cr₂O₃ at 3.4 times.", "The heat capacity is 1.33 MJ/(m³ K). In displacements as large as classical thermal motion's, the cubic forces are 31% of the harmonic ones. The strongest bonds set that figure, which says little of a loosely held atom. Over all the modes, most of which carry little heat, the phonons' widths are on average 11.3% of their frequencies, and would be 7.4% without four-phonon scattering. Four-phonon collisions make 20% of the scattering of those that carry the heat.", "Half of the heat is carried by phonons below 37 cm⁻¹, and nine tenths below 85, in a spectrum that reaches 242. Half is carried by free paths of over 4.6 nm, in modes that hold 1.7% of the heat capacity. Half is carried by phonons that are faster than 1.5 km/s, and half by those that live longer than 2.8 ps. These medians follow whichever modes still carry the heat, so more scattering can raise them.", "By frequency, in steps of 20 cm⁻¹ from zero, the shares of the heat are 28, 25, 21, 13, 8 and 1%, with 4% above 120. By branch, counted from the lowest at each wavevector, the first 6 carry 17, 19, 20, 6, 6 and 4%, and the other 30 together 28%.", "These are the 8 modes with the largest shares of the heat on this mesh of 750 wavevectors, each with its number of equivalent wavevectors, its frequency, speed and lifetime, and their joint share: branch 3 at q = (0, 1/5, 0), ×2, 14 cm⁻¹, 3.1 km/s, 49 ps, 5.1%; branch 2 at q = (1/15, 1/5, 0), ×4, 12 cm⁻¹, 1.7 km/s, 69 ps, 4.3%; branch 3 at q = (1/15, 0, 0), ×2, 18 cm⁻¹, 3.5 km/s, 25 ps, 3.8%; branch 1 at q = (1/15, 0, 0), ×2, 10 cm⁻¹, 1.9 km/s, 37 ps, 1.8%; branch 1 at q = (0, 1/5, 1/5), ×4, 13 cm⁻¹, 1.8 km/s, 22 ps, 1.6%; branch 1 at q = (1/15, 1/5, 1/5), ×8, 15 cm⁻¹, 1.6 km/s, 12 ps, 1.3%; branch 2 at q = (0, 0, 1/5), ×2, 12 cm⁻¹, 2.0 km/s, 20 ps, 1.3%; branch 3 at q = (0, 2/5, 0), ×2, 28 cm⁻¹, 3.0 km/s, 13 ps, 1.1%. The modes nearest Γ also stand for the longer waves that the mesh misses, so their shares, and those of the lowest frequencies, depend on the mesh. The four-phonon rates are sampled at random, so the lifetime and share of a mode that is scattered mostly that way can be far off.", "It would be 21% higher without four-phonon scattering, the same with one isotope of each element, and 1% lower by relaxation times, which treat every collision as resisting the flow. Tunnelling between modes gives 28% of it, or 0.16 W/(m K), which is left out of the shares of the heat above. Our own correction for the longest sound waves, which phono3py's mesh samples poorly, gives 8% of the conductivity. In grains of 100 nm, whose walls scatter every phonon, it is 0.52 W/(m K), or 88% as much. That includes 0.16 W/(m K) of tunnelling, which was calculated again with the walls' scattering added to the modes' widths. Of the heat in those grains, tunnelling aside, half is carried below 43 cm⁻¹ and nine tenths below 88, and the lowest three branches carry 50%. With tunnelling, the conductivity within such a grain is 0.72 W/(m K) along a, 0.47 along b and 0.39 along c. Tunnelling isn't calculated again for the mean values without four-phonon scattering and with one isotope of each element, but is held at 0.16 W/(m K).", "By the fitted force constants, the lowest optical mode at Γ is 40 cm⁻¹, with 64% of its kinetic energy on Te (54% on Te2) and 25% on Ba; and the lowest mode of the waves that double the cell, at q = (0, 0, 1/2), is 22 cm⁻¹, moving the atoms mostly along b, with 62% of its kinetic energy on Te (44% on Te2 and 18% on Te1) and 28% on Ba. Under 40 cm⁻¹ the fit can be off by tens of cm⁻¹, and can hide a weak instability. A mode can be low because its atoms are heavy, so these shares needn't show which atom is held most loosely.", "At 600 K its phonons are strongly damped. Heat then also shifts their frequencies, which is left out, and can change the value by a third or more.", "A separate calculation of its harmonic spectrum, by frozen waves, found no imaginary mode at its own wavevectors.", "The remaining notes are on the crystal's structure and ground state.", "The ground state's band edges weren't searched for again with spin–orbit coupling, so its gap with that may be too wide."]}, "run_times": {"this_property": ["Drawing of randomly displaced supercells: 1 s on 4 vCPUs (AMD EPYC).", "r²SCAN+rVV10 single point, 62 runs (spin-polarised): from 34 s (96 atoms, 2 k-points) to 3.1 min (120 atoms, 2×2×2 k-mesh) on 16 vCPUs (AMD EPYC), summing to 79 min.", "PBEsol+U single point (24 atoms, 12 k-points, spin-polarised): 26 s on 4 vCPUs (AMD EPYC).", "PBEsol+U single point (24 atoms, 60 k-points, spin-polarised): 21 s on 16 vCPUs (AMD EPYC).", "PBEsol+U relaxation (24 atoms, 12 k-points, spin-polarised, 6 steps): 21 s on 16 vCPUs (AMD EPYC).", "PBEsol+U single point with band energies, 2 runs (24 atoms, 60 k-points, spin-polarised): 41 s (bands at 26 k-points) and 67 s (bands at 63 k-points) on 16 vCPUs (AMD EPYC).", "PBEsol+U DFPT permittivity and Born charges with their ground state (24 atoms, 24 k-points, further k-points of its own for the field's response, spin-polarised): 3.4 min on 16 vCPUs (AMD EPYC).", "phono3py and FourPhonon, phonon Boltzmann transport with three-phonon scattering and randomly sampled four-phonon processes, after a fit of force constants to given forces (12 atoms, 750 three-phonon q-points): 4.8 min on 16 vCPUs (AMD EPYC).", "Together these used 24 vCPU-hours."]}}